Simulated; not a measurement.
{"formula": "IrF3", "space_group": "R-3c", "property": "point defect", "of": {"defect": "S on F's site"}, "method": {"name": "HSE06 supercell at one k-point, with the atoms held where r²SCAN left them after a search in PBEsol, and corrected for its size", "program": "VASP 6.6.1, with our DFT code for the band gap and the permittivities, and pydefect 0.10.1 for the correction"}, "notes": ["Charges from +1 to −1 were calculated, in a supercell of 64 atoms whose images lie 9.9 Å apart. There, at one mean-value k-point, away from Γ, VASP relaxed eight defect structures with PBEsol, and then, with r²SCAN, the best at each charge that the defect held. A relaxation stops, often at its first step in the second functional, once it is predicted to gain under 4 meV more in the first or 8 meV in the second, and that gain is counted. One that runs out of steps may have up to 50 meV left. The size correction (after Kumagai and Oba) uses a static permittivity of 5.6 to 6.2 by axis.", "Only the nearest neighbours are listed, so longer bonds may be left out.", "In such a compound of Ir, HSE06's gap may be too wide as well as too narrow, and the levels' depths err with it.", "The remaining notes are on the crystal's structure and ground state.", "In our tests on compounds of Rh, Ir, Pd, Pt or Au with oxygen or a halogen, the gap in r²SCAN was typically 30 to 50% narrower than HSE06's, which may itself be too wide."], "values": {"host_band_gap_eV": 3.23, "stable_charges": [1, 0, -1], "transition_levels": [{"charges": "+1/0", "above_valence_band_eV": 0.24, "below_conduction_band_eV": 2.99}, {"charges": "0/-1", "above_valence_band_eV": 2.6, "below_conduction_band_eV": 0.62}]}, "structure": {"cell": {"a": 4.94, "c": 13.723}, "sites": [["Ir", "6b", 0, 0, 0], ["F", "18e", 0.3301, 0, 0.25]], "relaxed_in": "r²SCAN", "starting_structure": "a measured one from the Crystallography Open Database"}, "ground_state": {"method": "r²SCAN", "program": "our DFT code", "energy_above_hull_meV_per_atom": 0, "magnetic_order": "none"}, "notes_on_the_results": {"notes": ["VASP then ran HSE06 on four of the defect's structures and on the perfect cell, with the atoms held. Those are the states that were stable in r²SCAN or might become so, and the hybrid hasn't tested any other charge. The valence-band top is the perfect cell's highest level, moved by r²SCAN's step from its k-point to the true top, and the gap of 3.2 eV is HSE06's by our DFT code. These values leave out spin–orbit coupling, which narrows the ground state's gap by 0.08 eV.", "As the Fermi level rises through the gap, the defect's charge goes from +1 to 0, then −1. (+1/0) lies 0.24 eV above the valence-band top and 2.99 eV below the conduction-band bottom. (0/−1) lies 2.60 eV above the valence-band top and 0.62 eV below the conduction-band bottom.", "Counting from the valence-band top, the study from r²SCAN's energies, in the same gap, has (+1/0) at 0.74 eV; (0/−1) at 2.53 eV.", "At a charge of −1, it has 2 Ir at 2.19 Å and 2 F at 2.65 Å, where F had 2 Ir at 2.01 Å and 2 F at 2.82 Å, and lies 0.3 Å off the site. At a charge of 0, with one unpaired electron and 93% of the atoms' spin on one S and two Ir, it has 2 Ir at 2.16 Å, where F had 2 Ir at 2.01 Å. At a charge of +1, it has 2 Ir at 2.10 Å, where F had 2 Ir at 2.01 Å."], "on_the_method": {"known_error": "Only two deep acceptors' levels were checked, which were 0.06 and 0.13 eV deeper than measured."}}, "run_times": {"this_property": ["Our DFT code, r²SCAN single point (8 atoms, 100 k-points): 5 s on 4 vCPUs (AMD EPYC).", "Our DFT code, HSE06 single point with band energies (8 atoms, 100 k-points, bands at 1 k-point): 19 s on 16 vCPUs (AMD EPYC).", "Our DFT code, r²SCAN single point with band energies (8 atoms, 6×6×6 k-mesh, bands at 4 k-points): 7 s on 4 vCPUs (AMD EPYC).", "Our DFT code, r²SCAN DFPT Γ-point phonons, permittivity and Born charges with their ground state (8 atoms, 196 k-points, further k-points of its own for the field's response): 24 s on 16 vCPUs (Intel Xeon).", "pydefect, finite-size charge corrections, 17 runs: 2 to 4 s each on 4 vCPUs, summing to 50 s.", "Its runs, timed or not, include those on the perfect crystal, and the semilocal search for the defect's structures."]}}